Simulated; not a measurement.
{"material": "amorphous As₄₉Ge₂₁Te₂₀S₁₀", "family": "infrared chalcogenide glasses", "design": {"base": "As", "second": "Te", "second_percent": 20, "third": "Ge", "third_percent": 21, "fourth": "S", "fourth_percent": 10}, "nominal_atomic_percent": {"As": 49.0, "Ge": 21.0, "S": 10.0, "Te": 20.0}, "method": "One cell of this glass, which learned potentials quenched from the melt and DFT then relaxed. One cell's values scatter about the glass's. The melts were cooled under a load, which was chosen to bring six trial glasses near their measured densities. So fast a quench leaves more disorder than a real glass has, and the composition may really crystallise or unmix. VASP then calculated the cells in r²SCAN+rVV10 at one k-point, without spin. A cell counts as relaxed if no force is over 0.15 eV/Å. A learned potential proposes how the ions follow a strain or a field, and directions in which it slides are pinned. That can leave one cell's modulus a fifth too high. The moduli are Voigt's averages, an upper bound. Neighbours are counted within 0.4 Å of the sum of their covalent radii but not across four-membered rings, and their means are over the atoms. The mean bond length averages each kind of bond's median. The formation energy is from the elements' crystals and molecules, whose runs had their own cutoff and k-meshes, with no correction. The electrons' responses are plain r²SCAN's. The spectrum is of independent electrons on a finer mesh, with the empty bands raised by HSE06's shift. Tauc's line is fitted where α is 100,000 to 400,000 per cm. The index is at 1550 nm, from that spectrum alone. The index leaves out the defects' absorption, below the Tauc gap or under 0.25 eV in r²SCAN. A nearly gapless cell's index can be a fifth from the others'.", "check_against_measurements": {"summary": "Against measurements on chalcogenide films and glasses, this method's mean error, and its root-mean-square error in a change, were: density 3% low and 4% (32 cases, and 1 with no value); Young's modulus 14% low and 20% (32 cases); index 7% high and 11% (18 cases); dielectric constant κ 4% high and 24% (8 cases, and 2 with no value); Tauc gap 22% low and 29% (27 cases). Over amorphous materials of all sorts, they were 1% high and 2% for 50 bond lengths, and 1% high and 13% for 53 coordination numbers. Between like materials the Tauc gap did no better than predicting no change. There were too few cases to judge dielectric constant κ. No formation energy or thermal conductivity was compared.", "properties": {"density": {"bar": "met", "least_change_taken_as_resolved": "10%"}, "Young's modulus": {"bar": "missed, with an error in a change of 20%, against a bar of 13% and 44% for predicting no change", "least_change_taken_as_resolved": "22%"}, "refractive index": {"bar": "missed, with an error in a change of 11%, against a bar of 3.5% and 22% for predicting no change", "least_change_taken_as_resolved": "13%"}, "mean bond length": {"bar": "missed, with an error in a change of 2.7% among films, against a bar of 2% and 22% for predicting no change", "least_change_taken_as_resolved": "4%"}, "mean coordination number": {"bar": "missed, with an error in a change of 13% (15% among films), against a bar of 10% and 69% for predicting no change", "least_change_taken_as_resolved": "17%"}}, "failed": {"Tauc gap, between like materials": "an error in a change of 29%, against a bar of 9% and 24% for predicting no change"}}, "atoms_in_the_cell": {"As": 50, "Ge": 21, "S": 10, "Te": 20}, "density_g_per_cm3": 4.764, "youngs_modulus_gpa": 27.081, "mean_coordination": 2.931, "mean_bond_length_angstrom": 2.497, "formation_energy_ev_per_atom": 0.046, "bulk_modulus_gpa": 20.93, "shear_modulus_gpa": 10.542, "failures": [], "structure_from_the_learned_potential": {"cubic_cell_side_angstrom": 14.157, "positions_angstrom": {"As": [[12.938, 9.522, 8.035], [7.029, 11.296, 0.541], [13.634, 8.143, 4.642], [5.418, 11.402, 8.637], [4.763, 5.942, 5.004], [10.247, 7.351, 9.573], [7.228, 9.862, 7.86], [8.178, 10.641, 5.774], [1.296, 5.091, 3.679], [2.829, 0.499, 1.947], [0.715, 9.58, 3.045], [12.998, 11.304, 11.11], [0.706, 8.623, 6.775], [0.681, 11.526, 4.535], [4.393, 5.37, 9.955], [6.182, 13.556, 0.055], [6.066, 12.27, 10.84], [13.76, 2.828, 6.125], [11.233, 8.495, 11.56], [9.147, 11.217, 13.317], [6.321, 0.186, 2.427], [5.328, 4.223, 6.62], [2.192, 10.466, 6.176], [0.302, 9.653, 10.002], [10.985, 8.533, 0.971], [4.171, 11.065, 2.993], [11.79, 5.485, 3.268], [12.102, 2.23, 4.325], [10.437, 0.701, 5.477], [13.196, 7.399, 1.07], [3.753, 6.773, 11.934], [11.088, 4.268, 1.237], [3.228, 10.754, 0.746], [6.593, 2.387, 5.699], [0.54, 8.49, 13.556], [7.825, 12.645, 3.339], [5.45, 6.183, 13.622], [11.061, 12.682, 6.57], [4.294, 7.317, 1.374], [8.913, 5.472, 1.33], [12.28, 5.622, 13.749], [1.645, 2.862, 4.672], [10.266, 7.027, 13.259], [5.035, 7.213, 8.395], [10.553, 4.13, 4.863], [9.979, 7.157, 2.796], [5.851, 9.772, 5.78], [14.133, 0.401, 6.285], [2.935, 9.209, 4.125], [3.441, 2.952, 12.115]], "Ge": [[12.749, 13.727, 8.109], [0.204, 4.193, 1.519], [2.954, 3.627, 6.655], [12.349, 11.566, 4.79], [9.456, 13.602, 10.239], [8.07, 10.847, 11.16], [7.905, 1.966, 1.747], [6.529, 7.612, 4.88], [2.604, 12.877, 3.618], [5.041, 3.756, 13.923], [1.798, 1.14, 12.645], [7.797, 4.809, 8.974], [3.758, 13.075, 0.259], [0.117, 13.159, 10.066], [3.244, 7.201, 6.539], [2.111, 5.023, 12.371], [3.598, 5.472, 2.876], [13.599, 7.864, 11.445], [7.61, 7.264, 8.306], [2.076, 0.181, 7.476], [9.972, 13.83, 3.296]], "S": [[6.353, 4.541, 10.713], [1.999, 12.618, 8.949], [9.989, 1.16, 1.633], [11.753, 9.387, 4.847], [9.586, 11.448, 9.569], [0.126, 1.027, 11.128], [2.9, 13.383, 12.368], [1.957, 5.486, 7.357], [8.275, 6.877, 6.018], [1.804, 5.427, 0.402]], "Te": [[0.558, 1.15, 0.837], [12.328, 6.96, 8.007], [4.727, 3.239, 2.301], [3.051, 2.144, 8.786], [11.145, 1.216, 9.316], [7.462, 2.815, 13.477], [13.886, 11.007, 13.552], [6.709, 8.022, 2.315], [5.23, 9.87, 13.36], [3.883, 13.827, 5.674], [0.221, 5.504, 10.605], [4.009, 9.362, 9.511], [9.905, 13.659, 12.801], [7.48, 13.153, 5.915], [10.042, 4.864, 10.352], [7.056, 0.248, 9.649], [8.399, 2.669, 7.508], [7.525, 8.363, 11.325], [11.863, 12.35, 2.375], [8.118, 4.01, 3.512]]}}, "structure_relaxed_by_dft": {"cubic_cell_side_angstrom": 14.159, "positions_angstrom": {"As": [[13.015, 9.593, 8.058], [6.975, 11.296, 0.502], [13.753, 8.066, 4.751], [5.331, 11.44, 8.637], [4.835, 5.923, 5.066], [10.198, 7.461, 9.663], [7.205, 9.859, 7.946], [8.305, 10.636, 5.89], [1.361, 5.41, 3.888], [2.522, 0.479, 1.774], [0.815, 9.446, 3.065], [13.0, 11.3, 11.243], [0.852, 8.648, 6.865], [0.763, 11.434, 4.495], [4.403, 5.318, 10.011], [6.149, 13.599, 0.045], [6.069, 12.296, 10.834], [13.645, 2.874, 6.176], [11.294, 8.592, 11.595], [9.123, 11.261, 13.323], [6.273, 0.171, 2.455], [5.365, 4.133, 6.629], [2.334, 10.493, 6.156], [0.338, 9.72, 10.06], [11.161, 8.545, 1.088], [4.263, 11.116, 2.954], [11.647, 5.429, 3.147], [12.037, 2.175, 4.348], [10.399, 0.623, 5.57], [13.203, 7.104, 0.85], [3.738, 6.727, 11.975], [10.841, 4.247, 1.128], [3.241, 10.735, 0.729], [6.628, 2.308, 5.696], [0.684, 8.368, 13.555], [7.761, 12.59, 3.337], [5.466, 6.123, 13.656], [11.106, 12.599, 6.606], [4.289, 7.273, 1.373], [8.752, 5.579, 1.382], [11.961, 5.561, 13.508], [1.483, 3.027, 4.626], [10.163, 7.27, 13.34], [5.028, 7.215, 8.458], [10.494, 4.123, 4.851], [9.921, 7.228, 2.84], [5.999, 9.737, 5.786], [14.107, 0.452, 6.278], [3.088, 9.211, 4.113], [3.378, 2.91, 12.136]], "Ge": [[12.713, 13.777, 8.113], [0.072, 4.83, 1.771], [2.955, 3.596, 6.608], [12.454, 11.562, 4.803], [9.449, 13.67, 10.22], [8.09, 10.895, 11.129], [7.877, 1.977, 1.845], [6.626, 7.564, 4.859], [2.577, 12.868, 3.505], [4.983, 3.692, 13.985], [1.748, 1.033, 12.536], [7.847, 4.769, 8.962], [3.719, 13.085, 0.18], [0.086, 13.132, 10.016], [3.263, 7.132, 6.607], [2.088, 4.995, 12.456], [3.661, 5.465, 2.96], [13.654, 7.871, 11.459], [7.661, 7.204, 8.137], [2.075, 0.187, 7.431], [9.921, 13.779, 3.356]], "S": [[6.422, 4.64, 10.769], [1.95, 12.56, 8.825], [9.981, 1.204, 1.778], [11.89, 9.374, 4.89], [9.689, 11.506, 9.616], [0.186, 1.083, 10.905], [3.013, 13.376, 12.211], [1.985, 5.414, 7.438], [8.37, 6.671, 5.886], [1.97, 5.341, 0.533]], "Te": [[0.266, 0.635, 0.487], [12.318, 7.051, 8.056], [4.626, 3.142, 2.364], [3.079, 2.119, 8.764], [11.163, 1.309, 9.353], [7.462, 2.799, 13.569], [14.149, 10.929, 13.594], [6.656, 8.155, 2.296], [5.204, 9.882, 13.293], [3.792, 14.101, 5.488], [0.237, 5.501, 10.625], [3.892, 9.386, 9.443], [9.839, 13.728, 12.808], [7.44, 13.084, 5.896], [10.128, 4.918, 10.334], [7.056, 0.226, 9.484], [8.535, 2.598, 7.506], [7.539, 8.404, 11.287], [11.89, 12.368, 2.416], [7.975, 4.062, 3.578]]}}, "run_times": ["melt and quench on a learned NEP in LAMMPS, and an anneal on PET-MAD-S 1.6, 6 runs (99 to 101 atoms): 818 to 894 s each on 4 vCPUs (Intel Xeon).", "r²SCAN+rVV10 relaxation in VASP, 6 runs (99 to 101 atoms): 569 to 1,214 s each on 16 vCPUs (AMD EPYC, Intel Xeon).", "r²SCAN response to a field in VASP, 3 runs (99 to 101 atoms): 2,409 to 3,483 s each on 16 vCPUs (AMD EPYC, Intel Xeon).", "r²SCAN+rVV10 force constants in VASP, 3 runs (99 to 101 atoms): 555 to 752 s each on 16 vCPUs (AMD EPYC).", "r²SCAN+rVV10 elastic constants in VASP, 6 runs (99 to 101 atoms): 612 to 1,137 s each on 16 vCPUs (AMD EPYC, Intel Xeon).", "HSE06 levels in VASP, 4 runs (99 to 101 atoms): 167 to 397 s each on 16 vCPUs (AMD EPYC, Intel Xeon).", "r²SCAN optical spectrum in VASP, 4 runs (99 to 101 atoms): 437 to 825 s each on 16 vCPUs (AMD EPYC, Intel Xeon).", "r²SCAN response to a field in VASP, with no result: 70 s on 16 vCPUs (Intel Xeon)."]}